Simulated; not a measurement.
{"formula": "SrMgCu10", "space_group": "Pmmm", "property": "orbital make-up of the electronic states", "method": {"name": "r²SCAN, with Löwdin's projections of the states", "program": "our DFT code", "known_error": "In our tests on 61 crystals, our DFT code and VASP agreed within 0.05 eV on a centre and 1 point on a share nine times in ten, but another choice of orbitals often changes a share by 10 to 60% of itself, and typically moves a centre by 0.1 eV, or by 0.3 for an early metal's d and 0.7 for a metal's p."}, "notes": ["Our DFT code projects the states on free atoms' orbitals, made orthogonal by Löwdin's method, and our own script averages over energy, so counts and shares are approximate.", "A shell's centre is the mean energy of the middle 80% of its filled states, over all its element's atoms, and its marks are the means around their 10% and 90% points. Its count includes its share of the bonds, so a formally empty shell has one too.", "Energies are from the Fermi level, and states are counted down to −12 eV. A shell may have gaps between its marks, so its centre is a mean and needn't be a level. Weight in a distant band can pull a mark far out, and the centre too.", "Densities of states are of both spins, and are converged to about 5%, except beside narrow peaks and in dips. Those at the Fermi level are averaged over about 0.1 eV, so beside a steep edge they take in its tail.", "The empty d shell of Sr is projected on for the shares, and not for the counts.", "The d shell of Sr is wide enough to take in part of the neighbours' states, so its weight at the Fermi level can be too high."], "caution": "Some of these results are doubtful; see the notes after them.", "values": {"filled_shells": {"Cu 3d": {"electrons_per_atom": 9.8, "centre_eV": -3.11, "lower_mark_eV": -4.4, "upper_mark_eV": -2.0}}, "states_at_the_fermi_level_per_eV_per_atom": 0.3, "mean_states_per_eV_per_atom_in_ranges_from_the_fermi_level": {"−1.5 to 0 eV": 0.3, "−0.3 to 0 eV": 0.3, "0 to 0.3 eV": 0.32, "0 to 1.5 eV": 0.36}, "shares_at_the_fermi_level_percent": {"Cu 3d": 23, "Sr 4d": 12, "the rest": 65}, "states_at_the_fermi_level_per_eV_per_atom_of_its_element": {"Sr 4d": 0.42, "Cu 3d": 0.083}}, "structure": {"cell": {"a": 4.04, "b": 4.993, "c": 8.671}, "sites": [["Sr", "1a", 0, 0, 0], ["Mg", "1g", 0, 0.5, 0.5], ["Cu", "1d", 0.5, 0, 0.5], ["Cu", "1f", 0.5, 0.5, 0], ["Cu", "2q", 0, 0, 0.347], ["Cu", "2r", 0, 0.5, 0.1893], ["Cu", "4v", 0.5, 0.2545, 0.2605]], "relaxed_in": "r²SCAN", "starting_structure": "a calculated one from the Alexandria database"}, "ground_state": {"method": "r²SCAN", "program": "our DFT code", "energy_above_hull_meV_per_atom": 29, "magnetic_order": "none"}, "notes_on_the_results": {"notes": ["Within 1.5 eV of the Fermi level the density of states, per eV and atom and averaged over about 0.1 eV, is highest (0.42) at +0.75 eV. Within 1.5 eV of the Fermi level it is lowest (0.27) at −0.80 eV.", "The rest of the states lies in shells that aren't named, such as most elements' outer s, or in no orbital, as between the atoms. At the Fermi level it is so large that the named shells are a poor description. Most metals' empty p shells aren't projected on, so their neighbours' counts and shares take in part of that weight."]}, "run_times": {"this_property": ["Our DFT code, r²SCAN single point with density of states, 2 runs (12 atoms, 252 k-points, 1,664-point k-mesh for the density of states): 35 to 37 s each on 16 vCPUs (AMD EPYC).", "Of these, the runs added for the analysis of the shells (methods run: r²SCAN) used 9.3 vCPU-minutes.", "Of these, the runs added for the analysis of the Fermi level (methods run: r²SCAN) used 9.9 vCPU-minutes.", "A calculation may also rest on runs that weren't added for it."]}}